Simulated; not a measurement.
{"formula": "Ba2NiCuIn6", "space_group": "R-3m", "property": "relaxed structure and formation energy", "method": {"name": "r²SCAN", "program": "dft", "known_error": "On alloys and other crystals with few anions or none in our tests, it missed measured formation enthalpies by 0.05 eV per atom and volumes by 1.5% on average. Its competing phases and elements may have used any of our builds. Put on one zero, their energies agreed within 0.13 meV per atom in nine of ten, but about one magnetic run in fifty ended in another state."}, "notes": ["A learned potential took the relaxation's first steps, and DFT finished it. No distortion of lower symmetry was looked for, except any that an order of spins or orbitals brings, so the crystal may be unstable against one.", "The hull is built from a list of measured and predicted phases of these elements, in the same method. Most of those were relaxed by a learned potential and then loosely by DFT, which in a few left the potential's cell as it was.", "In our tests the cohesive energies of 22 transition metals missed by 0.4 eV per atom on average, and a compound carries its elements' errors in proportion.", "The states at the Fermi level are averaged over about 0.1 eV.", "Our list of phases has no other structure of this formula, so none was compared."], "values": {"formation_energy_eV_per_atom": -0.346, "energy_above_hull_meV_per_atom": 122, "cohesive_energy_eV_per_atom": 3.05, "band_gap_eV": 0.0, "states_at_fermi_level_per_eV_per_atom": 0.38, "unenhanced_sommerfeld_coefficient_mJ_per_K2_per_mol_of_atoms": 0.9, "density_g_per_cm3": 6.71, "volume_Å3_per_atom": 26.85, "magnetic_order": "none", "dimensions_of_bonding": 3, "is_polar": false, "nearest_neighbours_Å": {"Ni–In": 2.55, "Cu–In": 2.71, "Ba–In": 3.67}, "neighbours": {"Ba": "12 In (3 at 3.67, 6 at 3.75 and 3 at 3.86 Å), 1 Ni at 3.93 Å, 3 Cu at 4.13 Å and 3 Ba at 4.35 Å", "Ni": "6 In at 2.55 Å", "Cu": "6 In at 2.71 Å", "In": "1 Ni at 2.55 Å, 1 Cu at 2.71 Å, 4 In (2 at 3.03 and 2 at 3.16 Å) and 4 Ba (1 at 3.67, 2 at 3.75 and 1 at 3.86 Å)"}, "lowest_mixture_of_other_formulas": [{"formula": "BaIn2", "space_group": "Imma", "share_of_atoms": 0.45, "formation_energy_eV_per_atom": -0.655, "structure_is_from": "the Materials Project"}, {"formula": "BaIn4", "space_group": "I4/mmm", "share_of_atoms": 0.25, "formation_energy_eV_per_atom": -0.513, "structure_is_from": "the Materials Project"}, {"formula": "NiIn", "space_group": "P6/mmm", "share_of_atoms": 0.2, "formation_energy_eV_per_atom": -0.222, "structure_is_from": "the Materials Project"}, {"formula": "Cu", "share_of_atoms": 0.1}], "energy_above_that_mixture_meV_per_atom": 122}, "structure": {"cell": {"a": 7.02, "c": 18.876}, "sites": [["Ba", "6c", 0, 0, 0.2083], ["Ni", "3a", 0, 0, 0], ["Cu", "3b", 0, 0, 0.5], ["In", "18h", 0.1437, 0.8563, 0.6095]], "relaxed_in": "r²SCAN", "before_relaxation": {"source": "a calculated one from the Alexandria database", "space_group": "R-3m", "cell": {"a": 7.099, "c": 19.095}, "sites": [["Ba", "6c", 0, 0, 0.2097], ["Ni", "3a", 0, 0, 0], ["Cu", "3b", 0, 0, 0.5], ["In", "18h", 0.1449, 0.8551, 0.6082]]}}, "notes_on_the_results": {"notes": ["The formation energy is relative to bcc Ba, ferromagnetic fcc Ni, fcc Cu and tetragonal In.", "No lower state came from starting with parallel or opposed spins."]}, "run_times": {"relaxation_and_ground_state": ["The learned potential PET-OMat, first guess at the structure, which DFT may not use (10 atoms): 8 s on 4 vCPUs (AMD EPYC).", "r²SCAN single point, 6 runs (10 atoms): from 6 s (128 k-points, light settings) to 27 s (7×7×7 k-mesh) on 4 vCPUs, summing to 74 s.", "r²SCAN single point, 3 runs (20 atoms, 64 k-points, spin-polarised, light settings): 13 to 43 s each on 16 vCPUs (Intel Xeon), summing to 81 s.", "r²SCAN relaxation (10 atoms, 162 k-points, 6 steps): 9 s on 16 vCPUs (Intel Xeon).", "r²SCAN single point with band energies (10 atoms, 6×6×6 k-mesh, bands at 94 k-points): 23 s on 16 vCPUs (Intel Xeon).", "Together these used 36 vCPU-minutes."]}}